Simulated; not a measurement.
{"formula": "Sr2LaRh", "space_group": "P4/nmm", "property": "Bader charges", "method": {"name": "r²SCAN, with Bader's analysis of the density", "program": "our DFT code", "known_error": "In our tests on over 100 crystals, our DFT code's and VASP's mean charges of an element differed by 0.01 e in the median, and by about 0.3 e at most, in perchlorates, where our DFT code's match a calculation with all the electrons."}, "notes": ["Sites are numbered by element in the order of the structure's list, and are given only where an element's atoms differ by 0.05 e or more.", "A Bader charge is not an oxidation state: in a salt it's usually smaller, and in an alloy it also counts how the atoms share the space.", "Our own script averages the atoms' charges, and gives any maximum of the density on a bond between two like atoms of a non-metal or metalloid to those atoms.", "Electrons between the atoms, as in an electride, count as an atom's unless the density has a maximum there."], "values": {"mean_charges_e": {"Sr": 0.22, "La": 1.24, "Rh": -1.69}, "charges_of_unlike_sites_e": {"Sr1": -0.22, "Sr2": 0.66}, "mean_basin_volumes_Å3": {"Sr": 49.9, "La": 25.6, "Rh": 33.7}}, "structure": {"origin_choice": 2, "cell": {"a": 4.131, "c": 18.657}, "sites": [["Sr", "2c", 0.25, 0.25, 0.086], ["Sr", "2c", 0.25, 0.25, 0.7394], ["La", "2c", 0.25, 0.25, 0.4264], ["Rh", "2c", 0.25, 0.25, 0.5829]], "relaxed_in": "r²SCAN", "starting_structure": "a calculated one from the Alexandria database"}, "ground_state": {"method": "r²SCAN", "program": "our DFT code", "energy_above_hull_meV_per_atom": 52, "magnetic_order": "none"}, "run_times": {"this_property": ["Our DFT code, r²SCAN single point with Bader charges (8 atoms, 288 k-points): 28 s on 4 vCPUs (AMD EPYC)."]}}